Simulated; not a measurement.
{"formula": "Ba2ZnSi", "space_group": "Amm2", "property": "orbital make-up of the electronic states", "method": {"name": "r²SCAN, with Löwdin's projections of the states", "program": "our DFT code", "known_error": "In our tests on 61 crystals, our DFT code and VASP agreed within 0.05 eV on a centre and 1 point on a share nine times in ten, but another choice of orbitals often changes a share by 10 to 60% of itself, and typically moves a centre by 0.1 eV, or by 0.3 for an early metal's d and 0.7 for a metal's p."}, "notes": ["Our DFT code projects the states on free atoms' orbitals, made orthogonal by Löwdin's method, and our own script averages over energy, so counts and shares are approximate.", "A shell's centre is the mean energy of the middle 80% of its filled states, over all its element's atoms, and its marks are the means around their 10% and 90% points. Its count includes its share of the bonds, so a formally empty shell has one too.", "In our tests against measurement (in arXiv:1505.05245 and arXiv:2007.11150), r²SCAN put the d states of Zn and Cd 1.6 to 3.2 eV too high.", "Energies are from the Fermi level, and states are counted down to −17 eV. A shell may have gaps between its marks, so its centre is a mean and needn't be a level. Weight in a distant band can pull a mark far out, and the centre too.", "Densities of states are of both spins, and are converged to about 5%, except beside narrow peaks and in dips. Those at the Fermi level are averaged over about 0.1 eV, so beside a steep edge they take in its tail.", "The rest of the states lies in shells that aren't named, such as most elements' outer s, or in no orbital, as between the atoms. Most metals' empty p shells aren't projected on, so their neighbours' counts and shares take in part of that weight.", "The empty d shell of Ba is projected on for the shares, and not for the counts.", "The d shell of Ba is wide enough to take in part of the neighbours' states, so its weight at the Fermi level can be too high.", "These states are calculated without spin–orbit coupling, which would split Ba 5p."], "values": {"filled_shells": {"Ba 5p": {"electrons_per_atom": 6.0, "centre_eV": -14.02, "lower_mark_eV": -14.3, "upper_mark_eV": -13.8}, "Zn 3d": {"electrons_per_atom": 10.0, "centre_eV": -7.17, "lower_mark_eV": -7.5, "upper_mark_eV": -6.9}, "Si 3p": {"electrons_per_atom": 4.3, "centre_eV": -1.35, "lower_mark_eV": -4.1, "upper_mark_eV": -0.3}}, "states_at_the_fermi_level_per_eV_per_atom": 0.3, "mean_states_per_eV_per_atom_in_ranges_from_the_fermi_level": {"−1.5 to 0 eV": 0.77, "−0.3 to 0 eV": 0.91, "0 to 0.3 eV": 0.48, "0 to 1.5 eV": 0.79}, "shares_at_the_fermi_level_percent": {"Ba 5d": 44, "Si 3p": 32, "the rest": 24}, "states_at_the_fermi_level_per_eV_per_atom_of_its_element": {"Ba 5d": 0.26, "Zn 3d": 0.006, "Si 3p": 0.37}}, "structure": {"cell": {"a": 4.43, "b": 4.851, "c": 12.608}, "sites": [["Ba", "2a", 0, 0, 0], ["Ba", "2b", 0.5, 0, 0.2815], ["Zn", "2a", 0, 0, 0.6872], ["Si", "2b", 0.5, 0, 0.5827]], "relaxed_in": "r²SCAN", "starting_structure": "a calculated one from the Alexandria database"}, "ground_state": {"method": "r²SCAN", "program": "our DFT code", "energy_above_hull_meV_per_atom": 59, "magnetic_order": "none"}, "notes_on_the_results": {"notes": ["Within 1.5 eV of the Fermi level the density of states, per eV and atom and averaged over about 0.1 eV, is highest (1.22) at +1.15 eV. Within 1.5 eV of the Fermi level it is lowest (0.23) at +0.05 eV."]}, "run_times": {"this_property": ["Our DFT code, r²SCAN single point with density of states, 2 runs (4 atoms, 8×8×8 k-mesh, 15×15×15 k-mesh for the density of states): 23 to 26 s each on 16 vCPUs (AMD EPYC).", "Of these, the runs added for the analysis of the shells (methods run: r²SCAN) used 6.9 vCPU-minutes.", "Of these, the runs added for the analysis of the Fermi level (methods run: r²SCAN) used 6.1 vCPU-minutes.", "A calculation may also rest on runs that weren't added for it."]}}